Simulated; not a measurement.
{"formula": "MgIn2SnAs4", "space_group": "I-42m", "property": "point defect", "of": {"defect": "Mg vacancy"}, "method": {"name": "HSE06 supercell at one k-point, with the atoms held where r²SCAN+rVV10 left them after a search in PBEsol, and corrected for its size", "program": "VASP 6.6.1, with our DFT code for the band gap and the permittivities, our DFT code for the step to the valence-band top, and pydefect 0.10.1 for the correction", "known_error": "This sort of defect wasn't checked systematically, but donors' levels deeper than 0.1 eV were 0.3 eV from measured ones on average, and anion vacancies' 0.5 eV. Any check of this hybrid's levels against measurement, here or in the notes, used r²SCAN's step from the supercell's highest filled level to the valence-band top. None was repeated with the hybrid's own step, which is used here. That step is calculated in our DFT code, and is taken to be the same in VASP."}, "notes": ["Charges from +2 to −2 were calculated, in a supercell of 48 atoms whose images lie 11.3 Å apart. There, at one mean-value k-point, away from Γ, VASP relaxed 16 defect structures with PBEsol, and then, with r²SCAN+rVV10, the best at each charge that the defect held. A relaxation stops, often at its first step in the second functional, once it is predicted to gain under 4 meV more in the first or 8 meV in the second, and that gain is counted. One that runs out of steps may have up to 50 meV left. The size correction (after Kumagai and Oba) uses a static permittivity of 13.5 to 13.7 by axis.", "At a charge of 0 or above, the vacancy's holes can bond the anions around it in many ways. So further starting structures brought those anions together, or moved one towards the empty site. The most promising new structures, if any, were also relaxed in r²SCAN+rVV10, and count where it finds them clearly lower. A still lower one isn't ruled out."], "caution": "Some of these results are doubtful; see the notes after them.", "structure": {"cell": {"a": 6.075, "c": 12.02}, "sites": [["Mg", "2a", 0, 0, 0], ["In", "4d", 0, 0.5, 0.25], ["Sn", "2b", 0, 0, 0.5], ["As", "8i", 0.2493, 0.2493, 0.1229]], "relaxed_in": "r²SCAN+rVV10", "starting_structure": "a calculated one, made by putting other elements into a structure from the Materials Project or the Crystallography Open Database and relaxing it with the learned potential PET-OMat"}, "values": {"host_band_gap_eV": 0.92, "stable_charges": [2, -2], "further_charges_may_be_stable": true, "transition_levels": [{"charges": "+2/-2", "above_valence_band_eV": 0.4, "below_conduction_band_eV": 0.52}]}, "ground_state": {"method": "r²SCAN+rVV10", "program": "our DFT code", "energy_above_hull_meV_per_atom": 0, "magnetic_order": "none"}, "notes_on_the_results": {"notes": ["VASP then ran HSE06 on four of the defect's structures and on the perfect cell, with the atoms held. Those are the states that were stable in r²SCAN or might become so, and the hybrid hasn't tested any other charge. The valence-band top is the perfect cell's highest level, moved by HSE06's own step from its k-point to the true top, and the gap of 0.9 eV is HSE06's by our DFT code. These values leave out spin–orbit coupling, which narrows the ground state's gap by 0.10 eV. The step from the perfect cell's highest filled level to the valence-band top is 0.19 eV, by two HSE06 runs in our DFT code on r²SCAN+rVV10's structures: the perfect supercell at its one k-point, and the crystal's own cell on a k-mesh. Having only one k-point shifts that level, usually downwards through the exact exchange, and counting the step from it cancels that error.", "As the Fermi level rises through the gap, the defect's charge goes from +2 to −2. (+2/−2) lies 0.40 eV above the valence-band top and 0.52 eV below the conduction-band bottom.", "Counting from the valence-band top, the study from r²SCAN+rVV10's energies, in the same gap, has (+2/−2) at 0.31 eV.", "At a charge of −2, its 4 nearest As (at first 2.60 Å away) move about 0.3 Å inwards. At a charge of +2, one As atom nearby moves 2.5 Å, into the empty site, and then has 3 As at 2.50 to 2.52 Å.", "At a charge of +2 it has in effect become As on Mg's site beside a vacancy of As. No barrier to that change was calculated, so a plain vacancy may persist, with other levels. Only the nearest neighbours are listed, so longer bonds may be left out.", "The study in r²SCAN has these doubts, which the hybrid hasn't tested. With the Fermi level at the valence-band top, In on Mg's site and a distant vacancy of In together may cost less, so there this vacancy may turn into such a pair.", "Separate calculations, on this crystal or similar ones, suggest that, at a charge of +2 or +1, the vacancy may have a lower structure than this search found. So the values that this is estimated to change most aren't given, and others may be off by some tenths of an eV. The other values and notes are for the structures that were found, which may persist behind a barrier that wasn't calculated.", "The remaining notes are on the crystal's structure and ground state.", "At its size, the gap in r²SCAN+rVV10 is typically 20 to 40% too narrow, by our tests, and can be under half the real one."]}, "run_times": {"this_property": ["Our DFT code, r²SCAN single point, 2 runs (8 atoms): 7 s (75 k-points) and 7 s (200 k-points) on 4 vCPUs.", "Our DFT code, r²SCAN single point with band energies, 3 runs (8 atoms): from 8 s (5×5×5 k-mesh, bands at 3 k-points) to 20 s (5×5×5 k-mesh, bands at 70 k-points) on 4 vCPUs, summing to 36 s.", "Our DFT code, HSE06 single point (8 atoms, 75 k-points): 20 s on 16 vCPUs (AMD EPYC).", "Our DFT code, r²SCAN DFPT Γ-point phonons, permittivity and Born charges with their ground state (8 atoms, 200 k-points, further k-points of its own for the field's response): 6 s on one H100 GPU.", "pydefect, finite-size charge corrections, 16 runs: 2 to 3 s each on 4 vCPUs (AMD EPYC), summing to 34 s.", "Our DFT code, HSE06 single point of the perfect supercell for the step to the valence-band top (48 atoms, 1 k-point): 12 s on 16 vCPUs (Intel Xeon).", "Our DFT code, HSE06 single point with band edges for the step to the valence-band top (8 atoms, 100 k-points): 10 s on 16 vCPUs (Intel Xeon).", "Its runs, timed or not, include those on the perfect crystal, and the semilocal search for the defect's structures."]}}